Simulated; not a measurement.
{"formula": "Mg2MnO3", "space_group": "P-3m1", "property": "magnetic ground state among collinear orders", "method": {"name": "r²SCAN+U (U = 1.7 eV on Mn)", "program": "dft", "known_error": "On oxides and halides with a U in our tests, it told rightly whether a magnet has a net moment or is an antiferromagnet in 158 of 184, missed measured ordered moments by 0.3 μB on average, and gave an order to 10 of 11 that really have none. Its competing phases and elements may have used one too. Put on one zero, their energies agreed within 0.13 meV per atom in nine of ten, but about one magnetic run in fifty ended in another state."}, "notes": ["The moments are spins alone, and a site's is that within a sphere whose radius is about 0.4 of its atom's shortest bond.", "A label such as O2 counts that element's sites, in the structure's order.", "In our tests on oxides of divalent Mn or Ni, the gap in r²SCAN with a U was mostly too narrow, by up to 1.8 eV."], "caution": "Some of these results are doubtful; see the notes after them.", "values": {"magnetic_order": "antiferromagnetic", "kind_of_order_is_decided_in_this_method": true, "net_moment_μB_per_formula_unit": 0.0, "site_moments_μB": {"Mn": [4.23, -4.23], "O2": [0.04, -0.04]}, "list_of_orders": [{"order": "the ground state's order (spins opposed in 2/3 of the Mn–Mn pairs at 3.03 Å, 1/3 at 5.25 Å and all at 7.47 Å)", "energy_meV_per_magnetic_atom": -45}, {"order": "spins opposed in 2/3 of the Mn–Mn pairs at 3.03 Å, 1/3 at 5.25 Å and half at 7.47 Å", "energy_meV_per_magnetic_atom": -45}, {"order": "spins opposed in 2/3 of the Mn–Mn pairs at 3.03 Å, 1/3 at 5.25 Å and none at 7.47 Å", "energy_meV_per_magnetic_atom": -45}, {"order": "spins opposed in 2/3 of the Mn–Mn pairs at 3.03 Å, 2/3 at 5.25 Å and all at 7.47 Å", "energy_meV_per_magnetic_atom": -44}, {"order": "parallel spins", "energy_meV_per_magnetic_atom": 0}]}, "structure": {"cell": {"a": 3.022, "c": 7.479}, "sites": [["Mg", "2d", "1/3", "2/3", 0.3385], ["Mn", "1a", 0, 0, 0], ["O", "1b", 0, 0, 0.5], ["O", "2d", "1/3", "2/3", 0.8196]], "relaxed_in": "r²SCAN+U (U = 1.7 eV on Mn)", "starting_structure": "a calculated one from the Open Quantum Materials Database"}, "ground_state": {"method": "r²SCAN+U", "program": "dft", "energy_above_hull_meV_per_atom": 15}, "notes_on_the_results": {"notes": ["By their coarse meshes of k-points, the list's energies can be several meV off.", "Spins are opposed in 2/3 of the Mn–Mn pairs at 3.02 Å.", "This is the lowest state found from nine collinear starts. The list's distances and energies, per Mn, are from rougher runs with fewer k-points, on the structure relaxed from parallel spins. With the two compared states relaxed and with the full k-points, this state lies 49 meV per Mn below parallel spins. The list leaves out further states, from −44 up.", "By our own fit to the orders' energies, the Mn–Mn pairs at 3.03 Å favour opposed spins, yet this order has 1/3 of them parallel. So a non-collinear order, which this search leaves out, is likely to be lower.", "In its magnetic order, a distortion shifts atoms by up to 0.03 Å, which is averaged out in the structure that is given. Before that averaging, Mn has 6 O (2 at 2.19, 2 at 2.20 and 2 at 2.22 Å)."]}}